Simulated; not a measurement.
{"formula": "MoCr5Ge2", "space_group": "P-4m2", "property": "orbital make-up of the electronic states", "method": {"name": "r²SCAN, with Löwdin's projections of the states", "program": "our DFT code", "known_error": "In our tests on 61 crystals, our DFT code and VASP agreed within 0.05 eV on a centre and 1 point on a share nine times in ten, but another choice of orbitals often changes a share by 10 to 60% of itself, and typically moves a centre by 0.1 eV, or by 0.3 for an early metal's d and 0.7 for a metal's p."}, "notes": ["Our DFT code projects the states on free atoms' orbitals, made orthogonal by Löwdin's method, and our own script averages over energy, so counts and shares are approximate.", "A shell's centre is the mean energy of the middle 80% of its filled states, over all its element's atoms, and its marks are the means around their 10% and 90% points. Its count includes its share of the bonds, so a formally empty shell has one too.", "Energies are from the Fermi level, and states are counted down to −17 eV. A shell may have gaps between its marks, so its centre is a mean and needn't be a level. Weight in a distant band can pull a mark far out, and the centre too.", "Densities of states are of both spins, and are converged to about 5%, except beside narrow peaks and in dips. Those at the Fermi level are averaged over about 0.1 eV, so beside a steep edge they take in its tail.", "The rest of the states lies in shells that aren't named, such as most elements' outer s, or in no orbital, as between the atoms. Most metals' empty p shells aren't projected on, so their neighbours' counts and shares take in part of that weight.", "The remaining notes are on the crystal's structure and ground state.", "r²SCAN puts the magnetic metals Cr, Fe and Co too low in energy beside many of their compounds, so one that has been made can seem unstable, most of all where that element is among its competing phases.", "r²SCAN can give a metal moments that are too large, or that the real one lacks, and can choose the wrong order."], "caution": "The crystal's structure or ground state is in some doubt; see the notes after the results.", "values": {"filled_shells": {"Mo 4d": {"electrons_per_atom": 5.4, "centre_eV": -3.16, "lower_mark_eV": -5.9, "upper_mark_eV": -1.1}, "Cr 3d": {"electrons_per_atom": 5.2, "centre_eV": -2.26, "lower_mark_eV": -4.7, "upper_mark_eV": -0.6}, "Ge 4s": {"electrons_per_atom": 1.2, "centre_eV": -10.36, "lower_mark_eV": -11.2, "upper_mark_eV": -7.0}, "Ge 4p": {"electrons_per_atom": 3.0, "centre_eV": -4.48, "lower_mark_eV": -6.2, "upper_mark_eV": -1.9}}, "states_at_the_fermi_level_per_eV_per_atom": 0.7, "mean_states_per_eV_per_atom_in_ranges_from_the_fermi_level": {"−1.5 to 0 eV": 0.89, "−0.3 to 0 eV": 0.71, "0 to 0.3 eV": 0.7, "0 to 1.5 eV": 1.1}, "shares_at_the_fermi_level_percent": {"Cr 3d": 85, "Mo 4d": 8, "Ge 4p": 3, "the rest": 3}, "states_at_the_fermi_level_per_eV_per_atom_of_its_element": {"Mo 4d": 0.47, "Cr 3d": 0.94, "Ge 4s": 0.009, "Ge 4p": 0.093}}, "structure": {"cell": {"a": 4.626, "c": 4.679}, "sites": [["Mo", "1a", 0, 0, 0], ["Cr", "1d", 0, 0, 0.5], ["Cr", "4k", 0.2533, 0.5, 0.2455], ["Ge", "2g", 0, 0.5, 0.7359]], "relaxed_in": "r²SCAN", "starting_structure": "a calculated one from the Open Quantum Materials Database"}, "ground_state": {"method": "r²SCAN", "program": "our DFT code", "energy_above_hull_meV_per_atom": 129, "magnetic_order": "antiferromagnetic"}, "notes_on_the_results": {"notes": ["Within 1.5 eV of the Fermi level the density of states, per eV and atom and averaged over about 0.1 eV, is highest (1.66) at the upper end of that range. Within 1.5 eV of the Fermi level it is lowest (0.40) at −0.80 eV.", "The remaining notes are on the crystal's structure and ground state.", "In its magnetic order, a distortion shifts atoms by up to 0.01 Å, which is averaged out in the structure that is given."]}, "run_times": {"this_property": ["Our DFT code, r²SCAN single point with density of states (32 atoms, 200 k-points, 896-point k-mesh for the density of states, spin-polarised): 27 min on 16 vCPUs (AMD EPYC)."]}}